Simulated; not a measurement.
{"formula": "RbTlSiSeS2", "space_group": "C2/m", "property": "spin–orbit splittings at the band edges", "method": {"name": "r²SCAN with spin–orbit coupling", "program": "dft", "known_error": "In our tests on 11 semiconductors with no atom heavier than tellurium, r²SCAN's split-off energies were typically 5% under the measured ones (in Carrier and Wei, arXiv:cond-mat/0403409), while its gaps are usually too narrow, and its spin splittings have had only one test against measurement (Sakano et al., arXiv:1205.3005)."}, "notes": ["The bands, and so the gap, were made self-consistent with spin–orbit coupling, with no atom moved.", "The crystal has an inversion, which with time reversal keeps every level twofold, so no band's spins are split.", "Coordinates of k are in the reciprocal axes of the conventional cell.", "The remaining notes are on the crystal's structure and ground state.", "The gap in r²SCAN+rVV10 is typically 20 to 30% too narrow, by our tests."], "values": {"r²SCAN_gap_without_the_coupling_eV": 2.46, "r²SCAN_gap_with_the_coupling_eV": 2.39, "valence_top_at": "near k = (0.5, 0.47, −0.11)", "conduction_bottom_at": "near k = (0.04, 0, −0.42)", "valence_spin_splitting_meV": 0, "valence_spin_splitting_coefficient_α_eV_Å": 0, "conduction_spin_splitting_meV": 0, "conduction_spin_splitting_coefficient_α_eV_Å": 0}, "structure": {"cell": {"a": 13.039, "b": 6.767, "c": 9.55, "beta": 125.17}, "sites": [["Rb", "4i", 0.2158, 0, 0.8345], ["Tl", "4i", 0.4018, 0, 0.6076], ["Si", "4i", 0.1127, 0, 0.1782], ["Se", "4i", 0.1068, 0, 0.4069], ["S", "4g", 0, 0.2387, 0], ["S", "4i", 0.2933, 0, 0.2364]], "relaxed_in": "r²SCAN+rVV10", "starting_structure": "a calculated one from the Open Quantum Materials Database"}, "ground_state": {"method": "r²SCAN+rVV10", "program": "dft", "energy_above_hull_meV_per_atom": 2, "magnetic_order": "none"}, "notes_on_the_results": {"notes": ["Without the coupling, neither edge is a threefold level that lies clear of the other bands, so no split-off energy is given."]}, "run_times": {"this_property": ["r²SCAN single point, 2 runs (12 atoms): 10 s (36 k-points) and 14 s (120 k-points) on 4 vCPUs (AMD EPYC).", "r²SCAN single point with band energies (12 atoms, 36 k-points, bands at 70 k-points): 9 s on 16 vCPUs (AMD EPYC).", "r²SCAN single point with band energies, 2 runs (12 atoms, 36 k-points): 12 s (bands at 27 k-points) and 13 s (bands at 31 k-points) on 4 vCPUs (AMD EPYC).", "r²SCAN+SOC single point with band energies (12 atoms, 36 k-points, with a search for the band edges over many further k-points): 16 s on 16 vCPUs (AMD EPYC).", "Together these used 9.9 vCPU-minutes."]}}